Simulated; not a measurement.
{"formula": "C2H6ClCuSe", "space_group": "P2_1/c", "property": "band gap", "method": {"name": "HSE06, without phonons or spin–orbit coupling, but for the values that name the coupling", "program": "dft", "known_error": "In our tests on crystals other than halides to which it gave 4 to 6 eV, HSE06 missed 14 measured band gaps by 0.4 eV on average, nearly always too narrow, and 28 edges of absorption by as much, either way."}, "notes": ["Coordinates of k are in the reciprocal axes of the conventional cell.", "The remaining notes are on the crystal's structure and ground state.", "r²SCAN binds monovalent Cu in halides too weakly against divalent Cu and the metal, by 0.3 to 0.5 eV for each Cu atom in our tests against measurement. So it makes the real CuCl, CuBr and CuI unstable, and halides with less Cu too stable."], "structure": {"cell": {"a": 7.011, "b": 6.712, "c": 10.865, "beta": 93.98}, "sites": [["Cu", "4e", -0.0041, 0.053, 0.1214], ["C", "4e", 0.2291, 0.1191, 0.3947], ["C", "4e", 0.382, 0.125, 0.7065], ["H", "4e", 0.109, 0.0967, 0.4514], ["H", "4e", 0.2769, 0.5221, 0.859], ["H", "4e", 0.3553, 0.5038, 0.1469], ["H", "4e", 0.3436, 0.1999, 0.4458], ["H", "4e", 0.4457, 0.2467, 0.6572], ["H", "4e", 0.4695, 0.0847, 0.7895], ["Se", "4e", 0.1338, 0.2096, 0.7589], ["Cl", "4e", 0.2381, 0.6314, 0.5299]], "relaxed_in": "r²SCAN+rVV10", "starting_structure": "a calculated one from the Materials Project"}, "values": {"band_gap_eV": 4.1, "gap_type": "indirect, but nearly direct", "valence_top_at": "zone-boundary point k = (0.5, 0, 0)", "conduction_bottom_at": "Γ", "least_direct_gap_eV": 4.13, "least_direct_gap_at": "Γ", "band_gap_with_spin_orbit_eV": 4.09}, "ground_state": {"method": "r²SCAN+rVV10", "program": "dft", "energy_above_hull_meV_per_atom": 66, "band_gap_eV": 2.86, "magnetic_order": "none"}, "notes_on_the_results": {"notes": ["The gap with spin–orbit coupling is HSE06's, less the 0.01 eV that the coupling takes from the gap in r²SCAN on this structure."]}, "run_times": {"this_property": ["HSE06 single point with band energies (44 atoms, 24 k-points, bands at 6 k-points): 29 s on 32 vCPUs (AMD EPYC).", "r²SCAN single point, 2 runs (44 atoms): 8 s (24 k-points) and 16 s (90 k-points) on 16 vCPUs (AMD EPYC).", "r²SCAN single point with band energies, 2 runs (44 atoms, 24 k-points): 11 s (bands at 22 k-points) and 19 s (bands at 69 k-points) on 16 vCPUs (AMD EPYC).", "r²SCAN+SOC single point with band energies (44 atoms, 24 k-points, with a search for the band edges over many further k-points): 26 s on 16 vCPUs (AMD EPYC).", "Together these used 37 vCPU-minutes.", "Of these, the runs added for a study of the band edges with spin–orbit coupling (methods run: r²SCAN, r²SCAN+SOC) used 21 vCPU-minutes.", "A calculation may also rest on runs that weren't added for it."]}}